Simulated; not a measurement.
{"formula": "GaAl3N4", "space_group": "Cm", "property": "phonon-limited carrier mobility", "of": {"carriers": "holes"}, "method": {"name": "Iterated Boltzmann equation with all phonons and electron–phonon matrix elements in PBEsol at the structure given, dipoles and quadrupoles included, on bands that our own script fitted to HSE06's, with spin–orbit coupling in the bands but not in the permittivities", "program": "ABINIT 10.8.3, and our DFT code for HSE06's bands", "known_error": "It leaves out defects, dopants and two-phonon scattering, and in our tests on ten mobilities it gave 0.7 to 3.2 times the measured value, and typically 1.7 times."}, "notes": ["The mobility is the ordered model's. Order can split the bands' edges, and scattering by disorder is left out, so the disordered alloy's may be several times lower.", "The conductivity mass is the harmonic mean over three axes.", "The permittivities are PBEsol's, with its gap widened by 1.39 eV, as much as HSE06 widens it between PBEsol's edges. 1/ε∞ − 1/ε₀, together with the polar phonons' energy, sets how strongly those of long wavelength scatter. The polar phonons that scatter most may lie below the highest. At shorter wavelengths the scattering keeps more of PBEsol's own screening.", "Values without an axis are means over directions.", "The acoustic phonons' share is that of the resistivity's mean over directions, on the coarser mesh of wavevectors.", "The remaining notes are on the crystal's structure and ground state.", "The gap in r²SCAN is typically 20 to 30% too narrow, by our tests."], "structure": {"cell": {"a": 11.437, "b": 3.125, "c": 5.41, "beta": 118.23}, "sites": [["Ga", "2a", 0, 0, 0], ["Al", "2a", 0.2479, 0, 0.5825], ["Al", "2a", 0.4992, 0, 0.4999], ["Al", "2a", 0.7503, 0, 0.0836], ["N", "2a", 0.1937, 0, 0.1936], ["N", "2a", 0.4357, 0, 0.7633], ["N", "2a", 0.6886, 0, 0.6899], ["N", "2a", 0.9389, 0, 0.2791]], "relaxed_in": "r²SCAN", "starting_structure": "an ordered model of a disordered alloy, made by putting other elements into a structure from the Materials Project or the Crystallography Open Database and relaxing it with the learned potential PET-OMat"}, "values": {"drift_mobility_300K_cm2_per_V_s": 65, "principal_drift_mobility_300K_cm2_per_V_s": [30, 30, 140], "weighted_mobility_300K_cm2_per_V_s": 160, "diffusion_coefficient_300K_cm2_per_s": 1.7, "momentum_relaxation_time_300K_fs": 45, "acoustic_branches_share_of_resistance_to_nearest_5_percent": 40, "conductivity_mass_300K_in_electron_masses": 1.2, "principal_conductivity_mass_300K_in_electron_masses": [0.56, 2.9, 3.1], "density_of_states_mass_of_all_valleys_300K_in_electron_masses": 1.8, "effective_density_of_states_300K_1e19_per_cm3": 6.1, "modelled_seebeck_coefficient_at_1e18_per_cm3_300K_microvolt_per_K": 520, "modelled_highest_power_factor_300K_microwatt_per_cm_K2": 18, "electronic_permittivity": 4.3, "static_permittivity": 8.4, "highest_phonon_energy_meV": 110}, "ground_state": {"method": "r²SCAN", "program": "our DFT code", "energy_above_hull_meV_per_atom": 5, "magnetic_order": "none"}, "notes_on_the_results": {"notes": ["The holes lie in one valley at Γ. The band nearest the gap holds 95% of the holes, and the next bands hold the rest.", "The Seebeck coefficient and the power factor are from a model with these carriers alone, in which the conductivity is a power of the energy, fitted to the Boltzmann equation's solution. The power factor is the highest within the doping that the model covers, at about 7 × 10¹⁹ per cm³. The model leaves out scattering by dopants, screening by their carriers, and phonon drag. In our tests on 19 samples of seven crystals, within the doping that it covers, the model gave 0.3 to 1.4 times the measured Seebeck coefficients, and typically 0.8 times. It gave 1.2 to 6 times four measured power factors. Whether a crystal with so wide a gap can be doped that far isn't calculated. With a third as many wavevectors the power factor is 23% higher.", "With PBEsol's own bands (conductivity mass 1.4 mₑ) and electronic permittivity (4.8), the mobility would be about the same. With a third as many wavevectors for the carriers, the mobility is 8% higher, so a finer mesh would probably lower it further. That is for the mean. The coarser mesh gives principal values of 33, 34 and 140."]}, "run_times": {"this_property": ["ABINIT, PBEsol search for band valleys with its ground state (8 atoms, bands with spin–orbit coupling): 22 min on 32 vCPUs (AMD EPYC).", "ABINIT, PBEsol DFPT electron–phonon coupling with its ground state and iterative Boltzmann mobilities (8 atoms, 75-point q-mesh, k-meshes up to 28×28×18 near the band edge, bands with spin–orbit coupling): 18 h on 60 vCPUs (AMD EPYC)."]}}